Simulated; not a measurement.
{"formula": "LaFeHf2N4", "space_group": "Cmcm", "property": "electric field gradients and quadrupole couplings", "method": {"name": "r²SCAN", "program": "dft", "known_error": "In our tests on 74 crystals, none a known magnet or with a U, 83 quadrupole couplings lay typically 10% from the measured ones, but small ones can be far off, and in four salts with nearly degenerate d orbitals Fe's Mössbauer splittings were mostly 1.6 to 3 times too large."}, "notes": ["The gradients are for atoms at rest. Vzz is the tensor's principal value of largest size. A coupling is the size of eQVzz/h, for the isotope's tabulated quadrupole moment Q (Stone, IAEA, INDC(NDS)-0833, 2021). A site's number counts its element's sites in the structure's order.", "Spin–orbit coupling is left out, which can move the gradients at and beside Hf. In our tests it moved some heavy elements' by next to nothing, and Bi's in Bi₂Se₃ by over half.", "The gradients are those of the magnetic state, whose order, uneven filling of the orbitals or slight distortion can give a site a gradient or an asymmetry that the structure's symmetry forbids. Where it makes a site's atoms differ, the largest is given. An NQR line leaves out the hyperfine field of that order, which would split it.", "The remaining notes are on the crystal's structure and ground state.", "r²SCAN can give a metal moments that are too large, or that the real one lacks, and can choose the wrong order.", "r²SCAN puts the magnetic metals Cr, Fe and Co too low in energy beside many of their compounds, so this crystal's energy above the hull may be too high."], "caution": "Some of these results are doubtful; see the notes after them.", "structure": {"cell": {"a": 3.288, "b": 11.053, "c": 11.155}, "sites": [["La", "4c", 0, 0.1021, 0.25], ["Fe", "4c", 0, 0.8403, 0.25], ["Hf", "8f", 0, 0.3659, 0.0526], ["N", "4a", 0, 0, 0], ["N", "4c", 0, 0.4366, 0.25], ["N", "8f", 0, 0.2624, 0.6081]], "relaxed_in": "r²SCAN", "starting_structure": "a calculated one from the Alexandria database"}, "values": {"sites": {"La": {"Vzz_1e21_V_per_m2": -10.6, "asymmetry": 0.74, "isotope": "139La", "quadrupole_coupling_size_MHz": 52.9, "highest_NQR_line_MHz": 10.7}, "Fe": {"Vzz_1e21_V_per_m2": 1.51, "asymmetry": 0.27}, "Hf": {"Vzz_1e21_V_per_m2": 7.02, "asymmetry": 0.65, "isotope": "177Hf", "quadrupole_coupling_size_MHz": 572, "highest_NQR_line_MHz": 117}, "N1": {"Vzz_1e21_V_per_m2": -1.33, "asymmetry": 0.52, "Vzz_axis": "at 37° to its shortest bond (to Hf)", "isotope": "14N", "quadrupole_coupling_size_MHz": 0.659, "highest_NQR_line_MHz": 0.58}, "N2": {"Vzz_1e21_V_per_m2": 0.42, "asymmetry": 0.47, "Vzz_axis": "at 40° to its shortest bond (to Fe)", "isotope": "14N", "quadrupole_coupling_size_MHz": 0.208, "highest_NQR_line_MHz": 0.18}, "N3": {"Vzz_1e21_V_per_m2": 0.55, "asymmetry": 0.69, "Vzz_axis": "at 68° to its shortest bond (to Fe)", "isotope": "14N", "quadrupole_coupling_size_MHz": 0.271, "highest_NQR_line_MHz": 0.25}}}, "ground_state": {"method": "r²SCAN", "program": "dft", "energy_above_hull_meV_per_atom": 85, "magnetic_order": "antiferromagnetic"}, "notes_on_the_results": {"notes": ["By Löwdin's projections, N1's p orbital along the axis of Vzz holds 1.45 electrons, and the two across it 1.41 each on average; N2's p orbital along the axis of Vzz holds 1.40 electrons, and the two across it 1.43 each on average; N3's p orbital along the axis of Vzz holds 1.41 electrons, and the two across it 1.43 each on average. These counts move charge from anions to cations, so they compare only between sites with like neighbours, and to about 0.03 electron. In our tests an imbalance of under 0.2 electron followed the gradient poorly.", "At La, Fe and Hf, a coarser mesh of k-points may change the gradient by up to a quarter, or by 0.04 × 10²¹ V/m² where it is small.", "The remaining notes are on the crystal's structure and ground state.", "In its magnetic order, a distortion strains the crystal by up to 0.2% and shifts atoms by up to 0.02 Å, which is averaged out in the structure that is given.", "The ground state's bands, in r²SCAN, touch or overlap only slightly, and that functional can close a real gap."]}, "run_times": {"this_property": ["r²SCAN single point with electric field gradients, 2 runs (32 atoms, spin-polarised): 58 s (126 k-points) and 2.4 min (252 k-points) on 16 vCPUs (Intel Xeon).", "r²SCAN single point (32 atoms, 320 k-points, spin-polarised): 90 s on 16 vCPUs (AMD EPYC).", "Together these used 78 vCPU-minutes."]}}